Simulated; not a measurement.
{"formula": "V3Ir", "space_group": "Pm-3n", "property": "electron–phonon coupling and superconductivity", "method": {"name": "Harmonic phonons and their coupling to the electrons by linear response in r²SCAN, without spin–orbit coupling, and then the isotropic Eliashberg equations, with an assumed μ* of 0.13, the conventional value (arXiv:cond-mat/9604124), which we take at the phonons' root mean square energy", "program": "dft", "known_error": "In our tests on 39 superconductors it gave 0.3 to 5.5 times the measured transition temperature, and typically 1.3 times, on 20 its λ was typically 1.5 times the value inferred from experiment, and a few metals that hardly superconduct, or don't, got transitions of up to 12 K."}, "notes": ["The mesh of phonons stands for a supercell 14 Å wide. The electrons' smearing of 0.4 eV, with which the phonons were calculated, can hide a weak charge-density wave. For the sums over the Fermi surface, the phonons and their coupling were interpolated onto a much denser mesh.", "Spin–orbit coupling is left out, which may matter with Ir.", "A transition temperature of zero means that none was found down to 0.1 K."], "caution": "Some of these results are doubtful; see the notes after them.", "values": {"electron_phonon_coupling_lambda": 0.23, "lambda_by_the_element_that_moves": {"V": 0.17, "Ir": 0.06}, "three_lowest_branches_share_of_lambda_percent": 10, "most_strongly_coupled_share_of_the_zone_that_gives_half_of_lambda_percent": 48, "superconducting_temperature_K": 0.0, "superconducting_temperature_at_other_mu_star_K": {"0.10": 0, "0.16": 0}, "superconducting_temperature_anisotropic_K": 0.0, "sommerfeld_coefficient_with_phonon_enhancement_mJ_per_K2_per_mol_of_formula_units": 4.8, "states_of_both_spins_at_fermi_level_per_eV_per_atom": 0.42, "plasma_energy_eV": 4.0, "root_mean_square_fermi_speed_1e6_m_per_s": 0.44, "coupling_weighted_logarithmic_mean_phonon_energy_meV": 25, "coupling_weighted_root_mean_square_phonon_energy_meV": 28, "lambda_times_mean_square_phonon_energy_meV2": 180, "phonon_energy_below_which_half_of_lambda_lies_meV": 28, "highest_phonon_energy_meV": 43}, "measured": ["Measured: superconducting temperature 1.71 K (A15).", "Measured: superconducting temperature 1.39 K (A15)."], "structure": {"cell": {"a": 4.756}, "sites": [["V", "6c", 0.25, 0, 0.5], ["Ir", "2a", 0, 0, 0]], "relaxed_in": "r²SCAN", "starting_structure": "a measured one from the Crystallography Open Database"}, "ground_state": {"method": "r²SCAN", "program": "dft", "energy_above_hull_meV_per_atom": 0, "magnetic_order": "none"}, "notes_on_the_results": {"notes": ["The density of states is averaged over much less than 0.1 eV, and a mean over that range differs from it.", "With an eighth of the points on the mesh for the Fermi surface, λ comes out 4% higher. The full mesh's density of states is within 3% of the converged one. The phonons' own mesh wasn't refined. The phonons were calculated directly at none of the wavevectors that would double the primitive cell, so an instability there could be missed.", "The remaining notes are on the crystal's structure and ground state.", "Learned potentials relaxed some other structures of this formula and put them higher, and DFT didn't calculate them, so one may still be lower."]}, "run_times": {"this_property": ["r²SCAN single point, 2 runs (8 atoms): 7 s (5×5×5 k-mesh) and 10 s (864 k-points) on 4 vCPUs (AMD EPYC).", "r²SCAN relaxation (8 atoms, 500 k-points, 2 steps): 8 s on 4 vCPUs (AMD EPYC).", "r²SCAN DFPT electron–phonon coupling with its ground state, Boltzmann resistivity and Eliashberg equations (8 atoms, 6×6×6 k-mesh, 3×3×3 q-mesh, 18×18×18 fine k- and q-mesh): 77 min on 16 vCPUs (Intel Xeon).", "Together these used 21 vCPU-hours."]}}